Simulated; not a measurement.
{"formula": "NiPd5", "space_group": "P-62m", "property": "band gap", "method": {"name": "HSE06, without phonons or spin–orbit coupling", "program": "dft", "known_error": "In our tests HSE06 closed several narrow gaps, of up to 0.3 eV, and an optical one of 0.75 eV. A zero can also be false where the real crystal has a lower symmetry."}, "notes": ["The remaining notes are on the crystal's structure and ground state.", "r²SCAN can give a metal moments that are too large, or that the real one lacks, and can choose the wrong order."], "caution": "The crystal's structure or ground state is in some doubt; see the notes after the results.", "values": {"band_gap_eV": 0.0}, "structure": {"cell": {"a": 4.714, "c": 4.518}, "sites": [["Ni", "1a", 0, 0, 0], ["Pd", "2c", "1/3", "2/3", 0], ["Pd", "3g", 0.3301, 0, 0.5]], "relaxed_in": "r²SCAN", "starting_structure": "a calculated one from the Alexandria database"}, "ground_state": {"method": "r²SCAN", "program": "dft", "energy_above_hull_meV_per_atom": 52, "band_gap_eV": 0.0, "magnetic_order": "ferromagnetic"}, "notes_on_the_results": {"notes": ["Neither spin has a gap at the Fermi level in HSE06.", "The remaining notes are on the crystal's structure and ground state.", "Another structure of this formula, one from Alexandria in space group P4/mmm, lies 48 meV per atom below the crystal.", "A distortion to a lower symmetry shifts atoms by up to 0.05 Å, which is averaged out in the structure that is given."]}, "run_times": {"this_property": ["HSE06 single point with band energies (6 atoms, 180 k-points, bands at 12 k-points, spin-polarised): 83 s on 16 vCPUs (AMD EPYC).", "HSE06 single point (6 atoms, 180 k-points, spin-polarised): 36 s on 16 vCPUs (AMD EPYC).", "Together these used 32 vCPU-minutes."]}}